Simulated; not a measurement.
{"material": "amorphous SiO₂/largely crystalline HfO₂ with an oxide layer of 75% Pr and 25% Sc", "family": "dipole layers between amorphous silica and largely crystalline hafnia", "design": {"dopant": "Pr", "codopant": "Sc", "share": 25}, "added_cations_1e14_per_cm2": {"Pr": 5.44, "Sc": 1.81}, "method": "Learned potentials made this structure. NEP89 quenched the two films, and PET-MAD relaxed them, and then, with every mass set to 25 u, melted the middle of the stack at 5000 K, held it at 3200 K for 4.5 ps, cooled it to 1400 K in 9 ps and then to 100 K, and relaxed it. r²SCAN in our DFT code at 500 eV (PAW, Γ point, dipole correction) then relaxed it for up to 12 steps, towards 0.12 eV/Å. Atoms tagged 0 stayed where the potentials put them, and those tagged 2 moved as one body. The undoped stacks' and crystalline oxides' values were calculated beforehand in our DFT code, with the same PAW files. A threshold shift is the vacuum step of a blank, which is the same stack with a layer of HfO₂, less this stack's. The learned potential is poor for open 4f shells, so it melted La in place of Pr, and only the DFT relaxation tells the two apart. There Pr is trivalent, with its 4f electrons held in the core, so their levels are left out of the gap.", "check_against_measurements": "This method missed its check: for six elements, differences between mean shifts were 0.32 V off, where 0.25 was allowed and predicting no change gives 0.44. That supports a large change's direction, and not its size. The other quantities are unchecked. No measured shift was compared for Pr. Measured with Sc alone, in other stacks: −0.05 V for a whole film of its oxide, with fixed charge taken out (Adachi et al., ECS Transactions 11(4), 157, 2007).", "limits": "There is no silicon channel, gate metal or fixed charge, and the layer was put at the interface by hand. The potentials have no explicit long-range electrostatics. PET-MAD's energies favour large dipoles more than r²SCAN's do, so it probably exaggerates differences between layers. The slab's free faces can set its gap. The melt's height is fixed by an assumed volume for each oxide, which the added thickness mostly repeats.", "note": "This is one small glass. Its step scatters from glass to glass by 0.6 to 1.2 V, depending on the layer, so only the mean of many is a prediction. A state's shares are as our DFT code divides it among the atoms, and another division would give other shares.", "caution": "Some of these results are doubtful; see the notes after them.", "zero_of_the_shifts": "The blank only adds HfO₂ to HfO₂, which should shift nothing, yet its vacuum step lies 0.26 ± 0.05 V from that of the stack with no layer, for an unknown cause. So the zero of these shifts is unsure by about that much, and those from the blank were mostly more negative than the measured ones.", "threshold_shift_of_all_cells_V": {"mean": -0.651, "standard_error": 0.072, "cells": 128, "mean_from_the_stack_with_no_layer": -0.387}, "r2SCAN": {"vacuum_step_hafnia_less_silica_eV": -1.471, "slab_gap_eV": 4.425, "highest_filled_state_shares": {"O": 0.94, "Si": 0.01, "Hf": 0.03, "Pr": 0.01, "Sc": 0.0}, "lowest_empty_state_shares": {"O": 0.39, "Si": 0.0, "Hf": 0.6, "Pr": 0.0, "Sc": 0.01}, "threshold_shift_V": -0.169, "largest_force_left_eV_per_angstrom": 0.069, "dopants": {"Pr": {"effective_coordination_number": 5.06, "oxygen_bond_angstrom": 2.394, "share_of_its_oxygens_on_Si": 0.55, "share_of_its_oxygens_on_Hf": 0.45}, "Sc": {"effective_coordination_number": 4.92, "oxygen_bond_angstrom": 2.089, "share_of_its_oxygens_on_Si": 0.3, "share_of_its_oxygens_on_Hf": 0.6}}, "Si_O_Si_bridges": 41, "oxygens_on_one_Si": 14, "O_O_bonds": 0}, "HSE06_on_that_structure": {"vacuum_step_hafnia_less_silica_eV": -1.639, "slab_gap_eV": 5.454}, "structure_from_the_learned_potentials": {"cell_angstrom": [10.5, 10.5, 29.0], "elements": "O O Si O Si O Si O O O O Si O Si O O Si O O O O O O Si O O O O Si O O O Si Si Si O O Si O O Si O Si O O Si Si O O Si O Si Si O Si Si O O O O O O O O O O O Si O O Si Si O O Hf Hf O O O Hf Hf O O O O Hf Hf O Hf O Hf Hf O O O O O O O Hf Hf O O O O O O O O O Hf Hf O O O Hf Hf O O Hf O Hf O O O O Hf O Hf Hf O Hf Hf O O O O O Hf O Hf O O O O O Pr O O Sc O O O O Pr Sc Pr Pr O O O Pr O Pr", "tags": "00001100111011010101000000110000100001011011001110101111010001100100101011122122111212212221211121221111211112211212122221222111222112221212122111111111111111111111", "positions_angstrom": [[2.664, 7.051, 7.349], [5.564, 3.476, 7.82], [6.219, 0.589, 6.85], [2.446, 10.055, 8.76], [5.923, 6.816, 13.536], [7.414, 10.025, 10.015], [6.163, 3.412, 6.32], [1.375, 8.033, 5.316], [2.708, 1.473, 11.371], [6.724, 6.746, 9.887], [9.474, 8.459, 12.196], [8.824, 4.387, 7.138], [5.386, 6.443, 12.047], [4.28, 2.046, 11.296], [7.292, 1.156, 7.962], [1.765, 3.582, 12.427], [5.41, 6.345, 5.826], [4.104, 7.06, 9.729], [6.736, 7.254, 5.517], [9.806, 0.108, 9.175], [0.376, 8.959, 7.568], [8.032, 5.595, 7.818], [9.531, 3.603, 8.378], [0.558, 3.048, 8.4], [3.46, 4.846, 8.399], [6.916, 9.828, 6.116], [4.67, 2.384, 12.819], [5.454, 8.813, 11.178], [0.179, 8.973, 5.969], [4.008, 6.889, 5.132], [3.392, 2.081, 8.42], [5.607, 4.732, 5.502], [1.338, 2.398, 11.414], [7.649, 8.38, 6.308], [3.836, 6.4, 8.276], [9.908, 4.815, 5.997], [5.872, 1.86, 5.853], [8.847, 8.064, 13.678], [5.21, 6.528, 7.425], [0.692, 6.573, 11.779], [10.245, 2.727, 15.019], [7.77, 8.082, 7.918], [5.417, 7.271, 10.666], [9.296, 7.0, 9.855], [9.162, 8.438, 5.67], [3.307, 0.58, 7.798], [7.991, 6.83, 8.896], [9.426, 6.691, 14.277], [0.15, 1.432, 12.001], [0.934, 4.253, 5.892], [0.17, 3.813, 16.139], [4.21, 3.451, 8.684], [8.258, 0.72, 9.262], [2.641, 2.446, 16.785], [0.727, 9.722, 8.939], [6.242, 10.226, 11.103], [0.987, 2.714, 5.27], [4.456, 3.333, 10.301], [1.383, 4.032, 7.421], [1.86, 5.415, 5.258], [4.829, 0.07, 7.546], [1.022, 2.958, 9.926], [8.259, 1.966, 10.296], [2.594, 0.757, 6.343], [7.766, 3.491, 6.338], [5.158, 0.843, 10.652], [0.278, 0.039, 5.463], [2.464, 6.873, 5.729], [7.203, 7.911, 13.545], [0.528, 1.597, 7.652], [10.299, 7.631, 10.993], [1.073, 1.298, 6.122], [4.827, 8.595, 18.136], [2.91, 0.17, 18.701], [6.029, 6.946, 18.609], [2.467, 8.665, 23.447], [0.996, 8.668, 22.054], [4.791, 5.136, 18.197], [8.967, 8.676, 21.846], [2.469, 1.663, 23.446], [9.137, 8.769, 19.61], [7.22, 5.482, 19.285], [9.865, 8.557, 17.719], [1.321, 10.417, 23.868], [6.874, 3.66, 16.705], [2.468, 5.161, 23.444], [10.384, 3.415, 22.331], [4.953, 3.456, 20.243], [7.721, 5.167, 23.431], [3.766, 6.914, 23.817], [5.131, 6.916, 22.341], [1.244, 3.358, 17.901], [3.765, 10.414, 23.822], [6.422, 6.729, 16.727], [5.593, 1.661, 18.482], [1.102, 2.03, 14.457], [8.968, 1.666, 21.849], [8.01, 3.129, 19.417], [1.0, 5.164, 22.048], [5.129, 10.416, 22.344], [0.848, 6.924, 17.677], [4.582, 6.949, 20.173], [9.771, 5.549, 17.877], [1.718, 6.841, 15.934], [3.713, 8.67, 21.861], [7.268, 9.95, 16.292], [9.926, 6.95, 20.15], [4.945, 10.343, 20.254], [4.735, 0.081, 16.552], [6.243, 8.667, 22.048], [5.132, 3.415, 22.341], [6.282, 3.62, 18.521], [10.406, 3.482, 20.104], [6.245, 1.664, 22.054], [1.956, 5.269, 18.307], [10.386, 6.916, 22.33], [2.734, 0.508, 16.625], [9.018, 6.919, 23.799], [6.575, 10.414, 23.866], [7.72, 8.667, 23.433], [8.971, 5.168, 21.846], [9.113, 5.05, 19.689], [1.321, 3.416, 23.868], [9.016, 10.418, 23.809], [3.717, 1.662, 21.86], [10.186, 10.372, 20.256], [9.337, 10.296, 16.549], [8.298, 0.284, 18.464], [7.723, 1.665, 23.437], [10.383, 10.418, 22.334], [3.765, 3.411, 23.817], [6.206, 10.223, 17.982], [9.383, 1.66, 19.593], [6.245, 5.167, 22.047], [6.576, 3.419, 23.862], [1.323, 6.913, 23.862], [0.032, 1.715, 17.992], [9.016, 3.417, 23.802], [3.563, 8.788, 19.684], [3.717, 5.162, 21.861], [3.96, 1.629, 19.744], [0.999, 1.667, 22.052], [6.577, 6.918, 23.861], [7.216, 8.537, 19.143], [0.934, 10.207, 16.083], [0.742, 8.761, 10.255], [8.392, 2.039, 12.434], [9.484, 3.66, 13.897], [3.148, 0.402, 14.524], [3.476, 4.939, 19.733], [4.772, 7.689, 14.318], [2.549, 3.038, 19.463], [6.245, 5.468, 14.311], [6.828, 0.193, 12.556], [0.955, 5.485, 13.754], [3.009, 2.728, 13.954], [5.526, 9.922, 14.52], [8.076, 5.291, 15.823], [9.247, 1.476, 15.336], [1.978, 7.936, 18.96], [9.326, 9.315, 14.619], [4.105, 5.963, 15.954], [3.039, 4.534, 14.631], [1.011, 10.314, 13.731]]}, "structure_after_r2SCAN": {"cell_angstrom": [10.5, 10.5, 29.0], "elements": "O O Si O Si O Si O O O O Si O Si O O Si O O O O O O Si O O O O Si O O O Si Si Si O O Si O O Si O Si O O Si Si O O Si O Si Si O Si Si O O O O O O O O O O O Si O O Si Si O O Hf Hf O O O Hf Hf O O O O Hf Hf O Hf O Hf Hf O O O O O O O Hf Hf O O O O O O O O O Hf Hf O O O Hf Hf O O Hf O Hf O O O O Hf O Hf Hf O Hf Hf O O O O O Hf O Hf O O O O O Pr O O Sc O O O O Pr Sc Pr Pr O O O Pr O Pr", "tags": "00001100111011010101000000110000100001011011001110101111010001100100101011122122111212212221211121221111211112211212122221222111222112221212122111111111111111111111", "positions_angstrom": [[2.664, 7.051, 7.349], [5.564, 3.476, 7.82], [6.219, 0.589, 6.85], [2.446, 10.055, 8.76], [5.895, 6.731, 13.433], [7.436, 9.988, 9.956], [6.163, 3.412, 6.32], [1.375, 8.033, 5.316], [2.724, 1.397, 11.265], [6.76, 6.758, 9.888], [9.441, 8.348, 12.057], [8.824, 4.387, 7.138], [5.334, 6.374, 11.957], [4.287, 1.989, 11.248], [7.292, 1.156, 7.962], [1.774, 3.467, 12.401], [5.41, 6.345, 5.826], [4.105, 7.097, 9.701], [6.736, 7.254, 5.517], [9.824, 0.098, 9.165], [0.376, 8.959, 7.568], [8.032, 5.595, 7.818], [9.531, 3.603, 8.378], [0.558, 3.048, 8.4], [3.46, 4.846, 8.399], [6.916, 9.828, 6.116], [4.657, 2.256, 12.788], [5.47, 8.798, 11.179], [0.179, 8.973, 5.969], [4.008, 6.889, 5.132], [3.392, 2.081, 8.42], [5.607, 4.732, 5.502], [1.354, 2.306, 11.366], [7.649, 8.38, 6.308], [3.836, 6.4, 8.276], [9.908, 4.815, 5.997], [5.872, 1.86, 5.853], [8.826, 7.936, 13.528], [5.21, 6.528, 7.425], [0.767, 6.54, 11.708], [10.266, 2.585, 14.855], [7.77, 8.082, 7.918], [5.425, 7.267, 10.629], [9.368, 6.929, 9.765], [9.162, 8.438, 5.67], [3.307, 0.58, 7.798], [8.012, 6.826, 8.88], [9.394, 6.549, 14.104], [0.167, 1.316, 11.905], [0.934, 4.253, 5.892], [0.183, 3.667, 15.981], [4.21, 3.451, 8.684], [8.277, 0.706, 9.237], [2.68, 2.228, 16.55], [0.741, 9.719, 8.933], [6.265, 10.203, 11.033], [0.987, 2.714, 5.27], [4.47, 3.312, 10.298], [1.383, 4.032, 7.421], [1.86, 5.415, 5.258], [4.829, 0.07, 7.546], [1.03, 2.948, 9.915], [8.266, 1.953, 10.247], [2.594, 0.757, 6.343], [7.766, 3.491, 6.338], [5.185, 0.815, 10.575], [0.278, 0.039, 5.463], [2.464, 6.873, 5.729], [7.182, 7.808, 13.416], [0.528, 1.597, 7.652], [10.351, 7.562, 10.912], [1.073, 1.298, 6.122], [4.809, 8.356, 17.873], [2.892, -0.027, 18.482], [6.064, 6.759, 18.404], [2.462, 8.467, 23.17], [0.992, 8.47, 21.776], [4.79, 4.97, 17.922], [8.962, 8.478, 21.569], [2.464, 1.465, 23.169], [9.14, 8.585, 19.351], [7.193, 5.266, 19.104], [9.862, 8.39, 17.475], [1.316, 10.219, 23.59], [6.877, 3.434, 16.433], [2.463, 4.963, 23.167], [10.38, 3.217, 22.054], [4.961, 3.27, 19.97], [7.716, 4.969, 23.154], [3.761, 6.716, 23.54], [5.126, 6.718, 22.064], [1.279, 3.133, 17.691], [3.76, 10.216, 23.545], [6.53, 6.591, 16.552], [5.62, 1.472, 18.234], [1.116, 1.851, 14.348], [8.963, 1.468, 21.572], [8.044, 2.94, 19.092], [0.995, 4.966, 21.771], [5.124, 10.218, 22.066], [0.806, 6.753, 17.426], [4.572, 6.744, 19.925], [9.654, 5.459, 17.59], [1.701, 6.702, 15.701], [3.708, 8.472, 21.584], [7.255, 9.799, 16.049], [9.948, 6.757, 19.88], [4.961, 10.14, 19.977], [4.707, -0.116, 16.374], [6.238, 8.469, 21.77], [5.127, 3.217, 22.064], [6.291, 3.428, 18.236], [10.423, 3.292, 19.802], [6.24, 1.466, 21.777], [1.892, 5.072, 18.076], [10.381, 6.718, 22.052], [2.71, 0.281, 16.396], [9.013, 6.721, 23.522], [6.57, 10.216, 23.588], [7.715, 8.469, 23.156], [8.966, 4.97, 21.569], [9.1, 4.861, 19.406], [1.316, 3.218, 23.59], [9.011, 10.22, 23.532], [3.712, 1.464, 21.583], [10.196, 10.18, 19.99], [9.344, 10.151, 16.325], [8.294, 0.09, 18.233], [7.718, 1.467, 23.16], [10.378, 10.22, 22.057], [3.76, 3.213, 23.54], [6.203, 10.02, 17.737], [9.389, 1.465, 19.318], [6.24, 4.969, 21.77], [6.571, 3.221, 23.585], [1.318, 6.715, 23.585], [0.048, 1.486, 17.722], [9.011, 3.219, 23.525], [3.558, 8.594, 19.413], [3.712, 4.964, 21.583], [3.988, 1.435, 19.475], [0.994, 1.469, 21.775], [6.572, 6.72, 23.583], [7.214, 8.361, 18.927], [0.912, 10.001, 15.863], [0.769, 8.744, 10.237], [8.402, 1.948, 12.403], [9.539, 3.576, 13.751], [3.139, 0.174, 14.33], [3.479, 4.766, 19.465], [4.752, 7.616, 14.21], [2.582, 2.85, 19.227], [6.168, 5.371, 14.199], [6.86, 0.159, 12.484], [0.966, 5.354, 13.647], [3.017, 2.606, 13.948], [5.5, 9.828, 14.309], [8.078, 5.141, 15.611], [9.225, 1.355, 15.103], [1.987, 7.742, 18.67], [9.342, 9.188, 14.433], [4.107, 5.908, 15.793], [3.026, 4.422, 14.558], [0.999, 10.161, 13.503]]}, "notes_on_the_results": {"known_limit": "Where our DFT code holds a lanthanide's 4f shell in the core, it uses pslibrary's PAW files with an added f projector. That projector was set by agreement with VASP, so a repeat in VASP isn't wholly independent. "}, "run_times": ["melt and quench of 2 cells with the learned potential PET-MAD, 64 runs (164 atoms): 2,229 to 6,141 s each on 4 vCPUs (AMD EPYC, Intel Xeon).", "r²SCAN relaxation in our DFT code, 128 runs (164 atoms): 141 to 1,591 s each on 16 vCPUs (AMD EPYC, Intel Xeon).", "HSE06 single point in our DFT code, 4 runs (164 atoms): 401 to 1,098 s each on 16 vCPUs (AMD EPYC, Intel Xeon)."]}